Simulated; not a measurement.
{"formula": "Bi2In4S9", "space_group": "P-3c1", "property": "point defect", "of": {"defect": "Sn on Bi's site"}, "method": {"name": "r²SCAN supercell at one k-point, searched from several starting structures in PBEsol, corrected for its size, and set against HSE06's band edges", "program": "VASP 6.6.1, with our DFT code for the band edges and the permittivity, and pydefect 0.10.1 for the correction"}, "notes": ["Charges from +1 to −1 were calculated, in a supercell of 90 atoms whose images lie 11.7 Å apart. There, at one mean-value k-point, away from Γ, VASP relaxed nine defect structures with PBEsol, and then, with r²SCAN, the best at each charge that the defect held. A relaxation stops, often at its first step in the second functional, once it is predicted to gain under 4 meV more in the first or 8 meV in the second, and that gain is counted. One that runs out of steps may have up to 50 meV left. The size correction (after Kumagai and Oba) uses a static permittivity of 25 to 29 by axis.", "Only the nearest neighbours are listed, so longer bonds may be left out.", "The remaining notes are on the crystal's structure and ground state.", "Without spin–orbit coupling, the gap in r²SCAN of a compound of Pb, Bi or Po can be far wider than the real one, as it is in PbTe and Bi₂Te₃.", "With spin–orbit coupling a gap in r²SCAN is usually too narrow, so it needn't be nearer the real one than the gap without."], "caution": "Some of these results are doubtful; see the notes after them.", "values": {"host_band_gap_eV": 1.95, "stable_charges": null, "transition_levels": [{"charges": "+1/0", "above_valence_band_eV": null, "below_conduction_band_eV": null}, {"charges": "0/-1", "above_valence_band_eV": null, "below_conduction_band_eV": null}], "formation_energy_with_fermi_level_at_valence_band_top_eV": {"+1": -0.8, "0": null, "-1": 1.66}, "formation_energy_with_fermi_level_in_mid_gap_eV": null, "growth_for_these_energies": {"favours_the_defect": "most", "chemical_potentials_from_elements_at_0_K_eV": {"Sn": -0.48, "Bi": -0.36}, "in_equilibrium_with": ["the phases into which the crystal would decompose, in its place", "solid In₂S₃ from the Materials Project", "solid BiInS₃ (structure by analogy)", "solid Sn₂S₃ from the Materials Project"]}, "unpaired_electrons": {"+1": 0, "0": 1, "-1": 0}}, "structure": {"cell": {"a": 6.765, "c": 18.208}, "sites": [["Bi", "4c", 0, 0, 0.146], ["In", "4d", "1/3", "2/3", 0.0199], ["In", "4d", "1/3", "2/3", 0.3154], ["S", "6f", 0.32, 0, 0.25], ["S", "12g", 0.0343, 0.3829, 0.919]], "relaxed_in": "r²SCAN", "starting_structure": "a calculated one from the Alexandria database"}, "ground_state": {"method": "r²SCAN", "program": "our DFT code", "energy_above_hull_meV_per_atom": 54, "magnetic_order": "none"}, "notes_on_the_results": {"notes": ["Aligned by the mean electrostatic potential, HSE06's valence-band top lies 0.26 eV below r²SCAN's, and its conduction-band bottom 0.10 eV above r²SCAN's, whose gap is 1.59 eV with the supercell's settings. These values leave out spin–orbit coupling, which narrows the ground state's gap by 0.22 eV. Unless it is said below, a deep level stays put while those edges move, so its depth changes by that edge's shift.", "The charges' crossing (+1/−1) lies 1.23 eV above the valence-band top.", "At a charge of −1, it has 6 S at 2.76 to 2.91 Å, where Bi had 6 S at 2.75 to 2.88 Å. At a charge of +1, it has 6 S at 2.57 to 2.70 Å, where Bi had 6 S at 2.75 to 2.88 Å. At a charge of 0 the defect has the localised electron. 30% of its orbital is on one Sn, with 45% in all on six S nearby. The Sn's 6 bonds to S, of 2.57 to 2.70 Å, lengthen by between 0.09 and 0.12 Å.", "These energies put the crystal 54 meV per atom above its competing phases of other formulas, so it is taken as level with them, which narrows the chemical potentials' range or fixes them.", "These further numbers aren't settled. The distortion that traps the electron costs 0.42 eV, so that its light would peak at 0.71 eV.", "At a charge of 0 the electron is loosely trapped. In our tests such ones came out up to 1.1 eV deeper than in HSE06, so that charge's energy and levels aren't settled. That charge may be the lowest in mid-gap, so the energy there isn't settled.", "These numbers aren't settled, and are only for information. The charges that came out stable are +1, 0 and −1. With the Fermi level at the valence-band top, the formation energy came out at 0.32 eV at a charge of 0. A localised carrier's energy is from an orbital of the distorted cell without it, and moves with its band edge from r²SCAN to HSE06. Counted from the valence-band top, the runs put the level (+1/0) at 1.13 eV and the level (0/−1) at 1.34 eV. In mid-gap the formation energy came out at 0.17 eV.", "With the Fermi level less than 0.80 eV above the valence-band top, or less than 0.29 eV below the conduction-band bottom, its energy is below zero, so it would form until it had pushed the Fermi level back. No growth is in equilibrium with so unstable a crystal. Its own atoms' chemical potentials are on average 0.05 eV higher than those that are used, and one element's may be many times that, which would shift the formation energies, but not the levels.", "The remaining notes are on the crystal's structure and ground state.", "Another structure of this formula, a measured one (COD 2107395) in space group P2_1/m, lies 48 meV per atom below the crystal.", "The ground state's band edges weren't searched for again with spin–orbit coupling, so its gap with that may be too wide."], "on_the_method": {"known_error": "Twenty donors' levels were 0.15 eV from measured ones on average, but the seven deeper than 0.1 eV were 0.4 off and the worst 1.4; formation energies were 0.5 eV off for Schottky and Frenkel pairs, nearly all in halides, and a like calculation of neutral oxygen vacancies was 0.8 eV off."}}, "run_times": {"this_property": ["Our DFT code, r²SCAN single point (30 atoms, 36 k-points): 20 s on 4 vCPUs (AMD EPYC).", "Our DFT code, HSE06 single point with band energies (30 atoms, 36 k-points, bands at 2 k-points): 3.6 min on 32 vCPUs (AMD EPYC).", "Our DFT code, r²SCAN single point with band energies (30 atoms, 36 k-points, bands at 4 k-points): 18 s on 16 vCPUs (AMD EPYC).", "Our DFT code, r²SCAN DFPT Γ-point phonons, permittivity and Born charges with their ground state (30 atoms, 36 k-points, further k-points of its own for the field's response): 2.3 min on 16 vCPUs (AMD EPYC).", "pydefect, finite-size charge corrections, 14 runs: 2 to 4 s each on 4 vCPUs (AMD EPYC), summing to 34 s.", "Its runs, timed or not, include those on the perfect crystal, and any on an element, but not those behind its hull of competing phases."]}}